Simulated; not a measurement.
{"formula": "LiBH4", "space_group": "Pnma", "property": "relaxed structure and ground state", "method": {"name": "HSEsol", "program": "dft", "in_general": "The crystal is relaxed with density functional theory in a plane-wave PAW code, using HSEsol, a hybrid of PBEsol with a quarter of exact exchange at short range, with spin. DFT starts from a learned potential's guess (PET-MAD or PET-OMat) where that lies near the starting structure, and from the starting structure too where the guess goes far. A few collinear magnetic orders are tried wherever a moment survives, and the relaxation keeps the starting symmetry unless such an order lowers it. All this is at 0 K, for perfectly ordered crystals, without zero-point energy, spin–orbit coupling, a Hubbard U or long-range dispersion forces. Here r²SCAN relaxes each crystal first and searches its magnetic orders. HSEsol then relaxes it again on a coarser k-mesh, and its energy is corrected to the usual mesh by the change that r²SCAN shows between the two. In HSE06, where we tested it, that leaves an error of about 2 meV per atom in an insulator, and up to 20 in a metal. Where both functionals give a crystal no moments and a gap of over 0.15 eV, and r²SCAN shows that the coarser mesh displaces its structure, that is corrected in the same way.", "caveats": ["HSEsol keeps HSE06's screening length, which HSE06's authors chose partly by its agreement with 13 solids' measured band gaps, and this crystal may have been among them."]}, "values": {"volume_Å3_per_atom": 8.32, "density_g_per_cm3": 0.72, "formation_energy_eV_per_atom": -0.368, "band_gap_eV": 8.13, "least_direct_gap_eV": 8.26, "magnetic_order": "none"}, "structure": {"cell": {"a": 7.15, "b": 4.305, "c": 6.484}, "sites": [["Li", "4c", 0.1552, 0.25, 0.1119], ["B", "4c", 0.3112, 0.25, 0.4224], ["H", "4c", 0.4055, 0.25, 0.2644], ["H", "4c", 0.4113, 0.25, 0.575], ["H", "8d", 0.2095, 0.0222, 0.4206]], "relaxed_in": "HSEsol", "starting_structure": "a calculated one from the Materials Project", "before_relaxation": {"space_group": "Pnma", "cell": {"a": 6.951, "b": 4.338, "c": 6.62}, "sites": [["Li", "4c", 0.1598, 0.25, 0.1091], ["B", "4c", 0.3035, 0.25, 0.4283], ["H", "4c", 0.3998, 0.25, 0.2741], ["H", "4c", 0.4082, 0.25, 0.5756], ["H", "8d", 0.199, 0.0253, 0.4274]]}}, "notes_on_the_results": {"notes": ["Relaxed LiBH₄: space group Pnma, 24 atoms in the primitive cell, 8.32 Å³ per atom, 0.72 g/cm³", "Neighbours: Li has 9 H at 1.96 to 2.26 Å. B has 4 H (3 at 1.22 and 1 at 1.23 Å). H1 has 1 B at 1.23 Å and 2 Li at 1.96 and 2.04 Å. H2 has 1 B at 1.22 Å and 3 Li (1 at 2.12 and 2 at 2.22 Å). H3 has 1 B at 1.22 Å and 2 Li at 1.96 and 2.26 Å. The shortest Li–B distance is 2.30 Å and Li–Li 3.42 Å.", "Formation energy: −0.368 eV per atom, from bcc Li (space group Im-3m), α-rhombohedral B (space group R-3m) and H₂ molecules.", "Magnetism: no moments.", "r²SCAN had relaxed the crystal to 8.57 Å³ per atom.", "Band gap (HSEsol): 8.13 eV, indirect, from Γ to a point near k = (0, 0.38, 0). The least direct gap is 8.26 eV, at a point near k = (0, 0, 0.17). On this structure r²SCAN's gap is 7.50 eV, and its least direct gap is 7.62 eV. Here k is in the reciprocal axes of the conventional cell."]}, "run_times": {"this_calculation": ["r²SCAN single point, 4 runs (24 atoms): from 3 s (16 k-points) to 10 s (200 k-points) on 4 vCPUs, summing to 26 s.", "r²SCAN relaxation (24 atoms, 48 k-points, 6 steps): 6 s on 16 vCPUs (AMD EPYC).", "HSEsol relaxation (24 atoms, 16 k-points, 4 steps): 33 s on 16 vCPUs (Intel Xeon).", "r²SCAN single point with band energies (24 atoms, 48 k-points, bands at 88 k-points): 4 s on 16 vCPUs (AMD EPYC).", "r²SCAN single point with band energies (24 atoms, 48 k-points, bands at 17 k-points): 5 s on 4 vCPUs (AMD EPYC).", "HSEsol single point with band energies (24 atoms, 45 k-points, bands at 5 k-points): 20 s on 16 vCPUs (AMD EPYC).", "Together these used 19 vCPU-minutes."]}}